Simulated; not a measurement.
{"formula": "Yb4OCl6", "space_group": "P6_3mc", "property": "relaxed structure and formation energy", "method": {"name": "r²SCAN", "program": "our DFT code", "known_error": "On oxides and halides in our tests, it missed measured formation enthalpies by 0.07 eV per atom and volumes by 1% on average. Its competing phases and elements may have used any of our builds. Put on one zero, their energies agreed within 0.13 meV per atom in nine of ten, but about one magnetic run in fifty ended in another state."}, "notes": ["A learned potential took the relaxation's first steps, and DFT finished it. No distortion of lower symmetry was looked for, except any that an order of spins or orbitals brings, so the crystal may be unstable against one.", "The values with spin–orbit coupling rest on a further run, with no atom moved. All the others leave it out. In our tests on six compounds, our DFT code and VASP differed by 0.01 eV per atom on average in the coupling's effect on the formation energy.", "The hull is built from a list of measured and predicted phases of these elements, in the same method. Most of those were relaxed by a learned potential and then loosely by DFT, which in a few left the potential's cell as it was.", "A label such as Yb1 counts that element's sites, in the structure's order.", "The formation energy is relative to fcc Yb, O₂ molecules and Cl₂ molecules.", "r²SCAN binds trivalent Yb too weakly, by about 0.6 eV for each Yb atom beyond its usual error, and divalent YbCl₂ by 0.4, in our tests against measurement.", "With spin–orbit coupling a gap in r²SCAN is usually too narrow, so it needn't be nearer the real one than the gap without."], "caution": "Some of these results are doubtful; see the notes after them.", "values": {"formation_energy_eV_per_atom": -2.726, "energy_above_hull_meV_per_atom": 0, "cohesive_energy_eV_per_atom": 4.43, "band_gap_eV": 0.95, "gap_is_direct": false, "least_direct_gap_eV": 0.97, "density_g_per_cm3": 6.32, "volume_Å3_per_atom": 21.99, "magnetic_order": "none", "formation_energy_with_spin_orbit_eV_per_atom": -2.684, "band_gap_with_spin_orbit_eV": 0.46, "least_direct_gap_with_spin_orbit_eV": 0.46, "dimensions_of_bonding": 3, "is_polar": true, "nearest_neighbours_Å": {"Yb–O": 2.22, "Yb–Cl": 2.8}, "neighbours": {"Yb1": "1 O at 2.22 Å and 9 Cl (3 at 2.80, 3 at 3.07 and 3 at 3.51 Å)", "Yb2": "1 O at 2.25 Å and 7 Cl at 2.80 to 3.15 Å", "O": "4 Yb (1 at 2.22 and 3 at 2.25 Å)", "Cl1": "4 Yb (1 at 2.80, 2 at 2.86 and 1 at 3.07 Å)", "Cl2": "6 Yb at 2.80 to 3.51 Å"}, "shortest_distances_of_other_pairs_Å": {"Yb–Yb": 3.64}, "lowest_mixture_of_other_formulas": [{"formula": "YbCl2", "space_group": "Pbca", "share_of_atoms": 0.818, "formation_energy_eV_per_atom": -2.619, "structure_is_from": "the Materials Project"}, {"formula": "YbO", "space_group": "Fm-3m", "share_of_atoms": 0.182, "formation_energy_eV_per_atom": -3.176, "structure_is_from": "the Materials Project"}], "energy_above_that_mixture_meV_per_atom": -6}, "measured": ["Measured: volume 22.70 Å³/atom (diffraction)."], "structure": {"cell": {"a": 9.051, "c": 6.819}, "sites": [["Yb", "2b", "1/3", "2/3", 0], ["Yb", "6c", 0.1976, 0.8024, 0.4334], ["O", "2b", "1/3", "2/3", 0.3256], ["Cl", "6c", 0.1384, 0.8616, 0.0464], ["Cl", "6c", 0.4643, 0.5357, 0.7213]], "relaxed_in": "r²SCAN", "before_relaxation": {"source": "a calculated one from the Materials Project", "space_group": "P6_3mc", "cell": {"a": 8.985, "c": 6.781}, "sites": [["Yb", "2b", "1/3", "2/3", 0], ["Yb", "6c", 0.1988, 0.8012, 0.4281], ["O", "2b", "1/3", "2/3", 0.3233], ["Cl", "6c", 0.1385, 0.8615, 0.0425], ["Cl", "6c", 0.4646, 0.5354, 0.7178]]}}, "notes_on_the_results": {"notes": ["Through its 1 O and 9 Cl, Yb1 shares faces with 9 Yb, edges with 3 Yb, and corners with 6 Yb. Through its 1 O and 7 Cl, Yb2 shares faces with 5 Yb, edges with 5 Yb, and corners with 6 Yb.", "Learned potentials relaxed some other structures of this formula and put them higher, and DFT didn't calculate them. The nearest is in space group P4_2/nmc, and is estimated to lie about 70 meV per atom higher.", "The relaxed crystal is itself among the listed phases, one from the Materials Project, and the Materials Project or the COD lists a sample in its space group.", "No moments survive from a start with parallel spins.", "The band gap is indirect, from K to Γ. The least direct gap lies at Γ. r²SCAN puts ytterbium's filled 4f states too high, so the real gap may be much wider than r²SCAN's.", "Its band edges weren't searched for again with spin–orbit coupling, so its gap with that may be too wide."]}, "run_times": {"relaxation_and_ground_state": ["Our DFT code, r²SCAN single point, 3 runs (22 atoms): from 30 s (36 k-points) to 54 s (36 k-points, spin-polarised) on 4 vCPUs (AMD EPYC), summing to 2.2 min.", "Our DFT code, r²SCAN relaxation (22 atoms, 80 k-points, 6 steps): 21 s on 16 vCPUs (AMD EPYC).", "Our DFT code, r²SCAN single point with band energies (22 atoms, 80 k-points, bands at 36 k-points): 24 s on 16 vCPUs (AMD EPYC).", "Our DFT code, r²SCAN single point with band energies (22 atoms, 80 k-points, bands at 6 k-points): 34 s on 4 vCPUs (AMD EPYC).", "Our DFT code, r²SCAN+SOC single point with band energies (22 atoms, 36 k-points, bands at 9 k-points): 45 s on 16 vCPUs (AMD EPYC).", "Together these used 35 vCPU-minutes."]}}